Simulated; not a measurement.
{"formula": "La2NiRhO6", "space_group": "C2/m", "property": "magnetic moments under pressure", "method": {"name": "r²SCAN+U (U = 2.4 eV on Ni), from cells of slightly less and more volume with the shape and atoms relaxed, at 0 K", "program": "dft", "known_error": "In our tests of r²SCAN on three strongly magnetic metals, the net moment's fall with pressure was within 12% of the measured one in two of them, but three times too small in YFe₂, and in 29 crystals whose d ln m/d ln V was 1 or more, another meta-GGA found no magnetic order in half, and typically differed by a factor of two in the rest."}, "notes": ["The remaining notes are on the crystal's structure and ground state.", "r²SCAN+U can choose the wrong magnetic order, or give one to a crystal that really has none."], "caution": "The crystal's structure or ground state is in some doubt; see the notes after the results.", "values": {"log_moment_slope_with_log_volume": 0.03, "hydrostatic_bulk_modulus_GPa": 169}, "structure": {"cell": {"a": 9.726, "b": 5.464, "c": 5.611, "beta": 124.9}, "sites": [["La", "4i", 0.2508, 0, 0.7438], ["Ni", "2a", 0, 0, 0], ["Rh", "2d", 0, 0.5, 0.5], ["O", "4i", 0.2513, 0, 0.1628], ["O", "8j", 0.0512, 0.2509, 0.307]], "relaxed_in": "r²SCAN+U (U = 2.4 eV on Ni)", "starting_structure": "a calculated one from the Open Quantum Materials Database"}, "ground_state": {"method": "r²SCAN+U", "program": "dft", "energy_above_hull_meV_per_atom": 10, "magnetic_order": "ferromagnetic", "kind_of_order_is_decided_in_this_method": false}, "notes_on_the_results": {"notes": ["With 2% less and more volume (steps of 0.02 in ln V), and the shape and atoms relaxed, in the same magnetic order, the pressure changes by +3.55 and −3.22 GPa, which is a bulk modulus of 169 GPa. Each 1% of volume changes a by 0.34%, b by 0.36% and c by 0.20%, and the angles too.", "The integral of the spin density's size, which is 0.31 μB per atom, changes by −0.06% when squeezed and by +0.06% when stretched, so d ln m/d ln V is 0.03. The net moment doesn't change.", "The remaining notes are on the crystal's structure and ground state.", "The crystal's relaxation began in space group R-3 with 10 atoms in the primitive cell, and didn't keep that symmetry.", "The crystal lies 10 meV per atom above another structure of this formula, one from the Materials Project in space group P2_1/c.", "The magnetic order is undecided, since the lowest states are too close to rank with confidence.", "The crystal comes out as a metal with its U, which suits insulators: a U favours moments, and an order of charges or orbitals that would open a gap can be missed.", "The ground state leaves out spin–orbit coupling, which is strong on Rh, and can change or remove the moments, and with them the order and any gap."]}, "run_times": {"this_property": ["r²SCAN+U relaxation in a fixed cell, 9 runs (40 atoms, 200 k-points, spin-polarised): from 2.9 min (1 step) to 8.7 min (4 steps) on 16 vCPUs (AMD EPYC), summing to 61 min."]}}